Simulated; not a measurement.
{"formula": "HgC2NH2I2", "space_group": "P-1", "property": "relaxed structure and formation energy", "method": {"name": "r²SCAN+rVV10", "program": "dft", "known_error": "On molecular and organic crystals with hydrogen in our tests, none with a Hubbard U, it put 14 formation energies 0.1 eV per atom below their measured enthalpies, and made volumes 5% too small, on average. Its competing phases and elements may have used any of our builds. Put on one zero, their energies agreed within 0.13 meV per atom in nine of ten, but about one magnetic run in fifty ended in another state."}, "notes": ["A learned potential took the relaxation's first steps, and DFT finished it. No distortion of lower symmetry was looked for, except any that an order of spins or orbitals brings, so the crystal may be unstable against one.", "The values with spin–orbit coupling rest on a further run, with no atom moved. All the others leave it out.", "The hull is built from a list of measured and predicted phases of these elements, in the same method. Most of those were relaxed by a learned potential and then loosely by DFT, which in a few left the potential's cell as it was.", "The formation energy leaves out zero-point energy, which matters with so much hydrogen.", "The cohesive energy is relative to free atoms, and not to free molecules.", "An organic compound can lie far above the hull and still keep, since its bonds change only over high barriers.", "A label such as C1 counts that element's sites, in the structure's order.", "Our list of phases has no other structure of this formula, so none was compared.", "In a crystal of molecules, the gap in r²SCAN+rVV10 was typically 35 to 45% narrower than by G₀W₀ in our tests.", "With spin–orbit coupling a gap in r²SCAN+rVV10 is usually too narrow, so it needn't be nearer the real one than the gap without."], "values": {"formation_energy_eV_per_atom": -0.101, "energy_above_hull_meV_per_atom": 188, "cohesive_energy_eV_per_atom": 3.67, "band_gap_eV": 2.57, "gap_is_direct": false, "least_direct_gap_eV": 2.68, "density_g_per_cm3": 4.81, "volume_Å3_per_atom": 21.35, "magnetic_order": "none", "formation_energy_with_spin_orbit_eV_per_atom": -0.098, "band_gap_with_spin_orbit_eV": 2.4, "least_direct_gap_with_spin_orbit_eV": 2.49, "dimensions_of_bonding": 0, "is_polar": false, "nearest_neighbours_Å": {"C–H": 1.08, "C–N": 1.33, "Hg–N": 2.53, "Hg–I": 2.64}, "neighbours": {"Hg": "1 N at 2.53 Å and 4 I (2 at 2.64 to 2.67 and 2 at 3.47 to 3.55 Å) [1 more I at 3.78 Å]", "C1 and C2": "1 H at 1.08 Å, 1 N at 1.33 Å and 1 C at 1.39 Å (N–C–C 121°)", "N": "2 C at 1.33 Å (118° apart) and 1 Hg at 2.53 Å", "H1 and H2": "1 C at 1.08 Å", "I1": "3 Hg (1 at 2.67, 1 at 3.47 and 1 at 3.55 Å)", "I2": "1 Hg at 2.64 Å"}, "shortest_distances_of_other_pairs_Å": {"Hg–C": 3.4}, "lowest_mixture_of_other_formulas": [{"formula": "NH4I", "space_group": "P4/nmm", "share_of_atoms": 0.375, "formation_energy_eV_per_atom": -0.499, "structure_is_from": "the Materials Project"}, {"formula": "C", "share_of_atoms": 0.25}, {"formula": "HgI2", "space_group": "Cmc2_1", "share_of_atoms": 0.188, "formation_energy_eV_per_atom": -0.332, "structure_is_from": "the Materials Project"}, {"formula": "HgI", "space_group": "I4/mmm", "share_of_atoms": 0.125, "formation_energy_eV_per_atom": -0.295, "structure_is_from": "the Materials Project"}, {"formula": "N2", "space_group": "P4_2/mnm", "share_of_atoms": 0.062, "formation_energy_eV_per_atom": -0.047, "structure_is_from": "the Materials Project"}], "energy_above_that_mixture_meV_per_atom": 188}, "measured": ["Measured at 100 K: a = 7.016 Å, b = 7.017 Å, c = 8.363 Å, α = 96.04°, β = 109.36° and γ = 112.62° (Mahmoudi and Morsali, CrystEngComm, 2009; COD 7201025). The relaxed volume is 1.2% smaller. In the measured cell, the relaxed fractional coordinates put every atom but H within 0.08 Å of its measured place, and every H within 0.19 Å. A measured place of H is often rough, above all where it was found with X-rays, which hardly see H and put it too near the atom that it is bonded to.", "Measured: volume 21.60 Å³/atom (100 K, diffraction).", "Measured: volume 22.31 Å³/atom (293 K, diffraction)."], "structure": {"cell": {"a": 6.975, "b": 6.984, "c": 8.396, "alpha": 95.87, "beta": 110.03, "gamma": 112.63}, "sites": [["Hg", "2i", 0.1018, 0.2795, 0.3937], ["C", "2i", 0.3254, 0.8356, 0.006], ["C", "2i", 0.4619, 0.0635, 0.8521], ["N", "2i", 0.289, 0.9, 0.8595], ["H", "2i", 0.1832, 0.702, 0.0107], ["H", "2i", 0.4316, 0.1145, 0.7319], ["I", "2i", 0.0528, 0.7614, 0.3551], ["I", "2i", 0.3479, 0.3647, 0.2072]], "relaxed_in": "r²SCAN+rVV10", "before_relaxation": {"source": "a measured one from the Crystallography Open Database", "space_group": "P-1", "cell": {"a": 7.016, "b": 7.017, "c": 8.363, "alpha": 96.04, "beta": 109.36, "gamma": 112.62}, "sites": [["Hg", "2i", 0.0938, 0.2751, 0.3871], ["C", "2i", 0.329, 0.841, 0.0086], ["C", "2i", 0.461, 0.0598, 0.8511], ["N", "2i", 0.2909, 0.9001, 0.8601], ["H", "2i", 0.2085, 0.7274, 0.0193], ["H", "2i", 0.4396, 0.1077, 0.7473], ["I", "2i", 0.0411, 0.7571, 0.3533], ["I", "2i", 0.3413, 0.3636, 0.2056]]}}, "notes_on_the_results": {"notes": ["Through its 1 N and 4 I, Hg shares edges with 2 Hg, and corners with 2 Hg (Hg–I–Hg 169°). That count leaves out C.", "The strongest bonds, judged by their lengths, form separate Hg₂C₄N₂H₄I₄ groups, and the shortest contact between those is H–H at 2.93 Å. Between atoms other than H it is Hg–I at 3.47 Å.", "The formation energy is relative to solid Hg, graphite, N₂ molecules, H₂ molecules and solid I₂.", "No moments survive from a start with parallel spins.", "The band gap is indirect, from the zone-boundary point k = (−0.5, 0.5, 0.5) to a point near k = (0.2, 0.33, −0.4). The least direct gap lies at a point near k = (−0.33, 0.56, 0.13). Here k is in the reciprocal axes of the conventional cell."]}, "run_times": {"relaxation_and_ground_state": ["r²SCAN+rVV10 single point (16 atoms, 36 k-points, spin-polarised): 11 s on 16 vCPUs (AMD EPYC).", "r²SCAN+rVV10 single point (16 atoms, 3×3×3 k-mesh): 12 s on 4 vCPUs (AMD EPYC).", "r²SCAN+rVV10 relaxation, 2 runs (16 atoms): 18 s (36 k-points, 10 steps) and 32 s (144 k-points, 2 steps) on 16 vCPUs.", "r²SCAN+rVV10 single point with band energies, 3 runs (16 atoms, 36 k-points): from 7 s (bands at 45 k-points) to 21 s (bands at 126 k-points) on 16 vCPUs, summing to 45 s.", "r²SCAN+rVV10+SOC single point with band energies, 2 runs (16 atoms, 3×3×3 k-mesh): 17 s (bands at 16 k-points) and 19 s (with a search for the band edges over many further k-points) on 16 vCPUs (AMD EPYC).", "Together these used 39 vCPU-minutes."]}}